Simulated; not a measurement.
{"formula": "LaAu2In2", "space_group": "P4/nmm", "property": "plasma frequency and Fermi velocity", "method": {"name": "r²SCAN", "program": "The DFT code and BoltzTraP2 26.3.1", "known_error": "In our tests on 28 metals, its plasma frequencies missed the measured ones by 13% in the median and were mostly too high, most of all in the magnets Fe and FeSn, at 1.7 and 2.6 times the measured."}, "notes": ["BoltzTraP2 interpolated the bands from 544 irreducible k-points. The sums over the Fermi surface are at 300 K, without spin–orbit coupling. The plasma frequency is Drude's, unscreened. All electrons are taken to have one mean free path λ, which isn't calculated. Correlations that make electrons heavier are left out."], "caution": "The crystal's structure or ground state is in some doubt; see the notes after the results.", "values": {"plasma_frequency_eV": 4.83, "rms_fermi_velocity_1e5_m_per_s": 6.26, "resistivity_times_mean_free_path_1e-16_ohm_m2": 14.3, "lowest_plasma_frequency_eV": 4.26, "highest_plasma_frequency_eV": 5.08, "resistivity_times_mean_free_path_along_best_axis_1e-16_ohm_m2": 12.7, "resistivity_times_mean_free_path_along_worst_axis_1e-16_ohm_m2": 19.3}, "structure": {"origin_choice": 2, "cell": {"a": 4.651, "c": 11.202}, "sites": [["La", "2c", 0.25, 0.25, 0.2418], ["Au", "2a", 0.75, 0.25, 0], ["Au", "2c", 0.25, 0.25, 0.6353], ["In", "2b", 0.75, 0.25, 0.5], ["In", "2c", 0.25, 0.25, 0.8717]], "relaxed_in": "r²SCAN", "starting_structure": "a guess, made by putting other elements into a known structure and scaling its cell"}, "ground_state": {"method": "r²SCAN", "program": "dft", "energy_above_hull_meV_per_atom": 20, "magnetic_order": "none"}, "notes_on_the_results": {"notes": ["The plasma frequency is 5.08 eV in the ab plane and 4.26 along c, with a root mean square of 4.83. On their own k-mesh, these sums have 0.55 states per eV and atom at the Fermi level.", "The resistivity times λ is 12.7 × 10⁻¹⁶ Ω m² in the ab plane and 19.3 along c, with a harmonic mean of 14.3.", "The remaining notes are on the crystal's structure and ground state.", "The crystal lies 20 meV per atom above another structure of this formula, one from Alexandria in space group I4/mmm."]}, "run_times": {"this_property": ["r²SCAN single point with band energies (10 atoms, 196 k-points, bands at 40 k-points): 35 s on 4 vCPUs (Intel Xeon).", "r²SCAN single point with band energies, 6 runs (10 atoms, 196 k-points): from 10 s (bands at 92 k-points) to 31 s (bands at 320 k-points) on 16 vCPUs (AMD EPYC), summing to 2.2 min.", "BoltzTraP2, band interpolation and Boltzmann transport, 4 runs (10 atoms): from 4 s (6 bands, 40 irreducible k-points) to 6 s (7 bands, 544 irreducible k-points) on 4 vCPUs (AMD EPYC), summing to 20 s.", "Together these used 39 vCPU-minutes."]}}